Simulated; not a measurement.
{"formula": "ScAl2Si", "space_group": "I4/mmm", "property": "orbital make-up of the electronic states", "method": {"name": "r²SCAN, with Löwdin's projections of the states", "program": "our DFT code", "known_error": "In our tests on 61 crystals, our DFT code and VASP agreed within 0.05 eV on a centre and 1 point on a share nine times in ten, but another choice of orbitals often changes a share by 10 to 60% of itself, and typically moves a centre by 0.1 eV, or by 0.3 for an early metal's d and 0.7 for a metal's p."}, "notes": ["Our DFT code projects the states on free atoms' orbitals, made orthogonal by Löwdin's method, and our own script averages over energy, so counts and shares are approximate.", "A shell's centre is the mean energy of the middle 80% of its filled states, over all its element's atoms, and its marks are the means around their 10% and 90% points. Its count includes its share of the bonds, so a formally empty shell has one too.", "Energies are from the Fermi level, and states are counted down to −17 eV. A shell may have gaps between its marks, so its centre is a mean and needn't be a level. Weight in a distant band can pull a mark far out, and the centre too.", "Densities of states are of both spins, and are converged to about 5%, except beside narrow peaks and in dips. Those at the Fermi level are averaged over about 0.1 eV, so beside a steep edge they take in its tail.", "The rest of the states lies in shells that aren't named, such as most elements' outer s, or in no orbital, as between the atoms. Most metals' empty p shells aren't projected on, so their neighbours' counts and shares take in part of that weight.", "The d shell of Sc is wide enough to take in part of the neighbours' states, so its weight in the filled states and at the Fermi level can be too high."], "values": {"filled_shells": {"Sc 3d": {"electrons_per_atom": 2.2, "centre_eV": -2.04, "lower_mark_eV": -6.0, "upper_mark_eV": -0.4}, "Al 3p": {"electrons_per_atom": 2.2, "centre_eV": -3.68, "lower_mark_eV": -8.7, "upper_mark_eV": -0.8}, "Si 3p": {"electrons_per_atom": 2.7, "centre_eV": -3.35, "lower_mark_eV": -6.7, "upper_mark_eV": -1.1}}, "states_at_the_fermi_level_per_eV_per_atom": 0.27, "mean_states_per_eV_per_atom_in_ranges_from_the_fermi_level": {"−1.5 to 0 eV": 0.46, "−0.3 to 0 eV": 0.34, "0 to 0.3 eV": 0.24, "0 to 1.5 eV": 0.34}, "shares_at_the_fermi_level_percent": {"Sc 3d": 43, "Al 3p": 31, "Si 3p": 14, "the rest": 12}, "states_at_the_fermi_level_per_eV_per_atom_of_its_element": {"Sc 3d": 0.46, "Al 3p": 0.17, "Si 3p": 0.15}}, "structure": {"cell": {"a": 3.842, "c": 9.021}, "sites": [["Sc", "2a", 0, 0, 0], ["Al", "4d", 0, 0.5, 0.25], ["Si", "2b", 0, 0, 0.5]], "relaxed_in": "r²SCAN", "starting_structure": "a calculated one from the Alexandria database"}, "ground_state": {"method": "r²SCAN", "program": "our DFT code", "energy_above_hull_meV_per_atom": 72, "magnetic_order": "none"}, "notes_on_the_results": {"notes": ["Within 1.5 eV of the Fermi level the density of states, per eV and atom and averaged over about 0.1 eV, is highest (0.51) at −1.35 eV. Within 1.5 eV of the Fermi level it is lowest (0.23) at +0.25 eV."]}, "run_times": {"this_property": ["Our DFT code, r²SCAN single point with density of states (4 atoms, 10×10×10 k-mesh, 19×19×19 k-mesh for the density of states): 20 s on 4 vCPUs (AMD EPYC)."]}}